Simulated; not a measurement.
{"formula": "La5In2Sb", "space_group": "I4/mcm", "property": "Bader charges", "method": {"name": "r²SCAN, with Bader's analysis of the density", "program": "our DFT code", "known_error": "In our tests on over 100 crystals, our DFT code's and VASP's mean charges of an element differed by 0.01 e in the median, and by about 0.3 e at most, in perchlorates, where our DFT code's match a calculation with all the electrons."}, "notes": ["Sites are numbered by element in the order of the structure's list, and are given only where an element's atoms differ by 0.05 e or more.", "A Bader charge is not an oxidation state: in a salt it's usually smaller, and in an alloy it also counts how the atoms share the space.", "Our own script averages the atoms' charges, and gives any maximum of the density on a bond between two like atoms of a non-metal or metalloid to those atoms.", "Electrons between the atoms, as in an electride, count as an atom's unless the density has a maximum there.", "The values leave out spin–orbit coupling."], "caution": "The crystal's structure or ground state is in some doubt; see the notes after the results.", "structure": {"cell": {"a": 8.827, "c": 13.465}, "sites": [["La", "4c", 0, 0, 0], ["La", "16l", 0.1678, 0.6678, 0.1539], ["In", "8h", 0.3722, 0.8722, 0], ["Sb", "4a", 0, 0, 0.25]], "relaxed_in": "r²SCAN", "starting_structure": "a calculated one from the Alexandria database"}, "values": {"mean_charges_e": {"La": 1.01, "In": -1.62, "Sb": -1.84}, "charges_of_unlike_sites_e": {"La1": 1.21, "La2": 0.96}, "mean_basin_volumes_Å3": {"La": 28.7, "In": 38.0, "Sb": 42.9}}, "ground_state": {"method": "r²SCAN", "program": "our DFT code", "energy_above_hull_meV_per_atom": 27, "magnetic_order": "ferromagnetic"}, "notes_on_the_results": {"notes": ["The remaining notes are on the crystal's structure and ground state.", "DFT often gives a metal weak moments that the real one lacks, so this one's may not be real."]}, "run_times": {"this_property": ["Our DFT code, r²SCAN single point with Bader charges (16 atoms, 200 k-points, spin-polarised): 97 s on 16 vCPUs (AMD EPYC)."]}}